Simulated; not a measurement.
{"formula": "Na3BP2", "space_group": "P2_1/c", "property": "point defect", "of": {"defect": "interstitial H"}, "method": {"name": "DD-RSH-CAM supercell at one k-point, with the atoms held where r²SCAN left them after a search in PBEsol, and corrected for its size", "program": "VASP 6.6.1, with our DFT code for the band gap and the permittivities, and pydefect 0.10.1 for the correction", "known_error": "Hydrogen's levels were 0.13 eV from measured ones on average in eight semiconductors."}, "notes": ["Charges from +1 to −1 were calculated, in a supercell of 72 atoms whose images lie 11.6 Å apart. There, at one mean-value k-point, away from Γ, VASP relaxed twelve defect structures with PBEsol, and then, with r²SCAN, the best at each charge that the defect held. A relaxation stops, often at its first step in the second functional, once it is predicted to gain under 4 meV more in the first or 8 meV in the second, and that gain is counted. One that runs out of steps may have up to 50 meV left. The size correction (after Kumagai and Oba) uses a static permittivity of 7.0 to 12.3 by axis.", "Only its likeliest places were calculated, so a lower one may have been missed. Only the nearest neighbours are listed, so longer bonds may be left out.", "The remaining notes are on the crystal's structure and ground state.", "The gap in r²SCAN is typically 20 to 30% too narrow, by our tests."], "structure": {"cell": {"a": 6.97, "b": 9.227, "c": 9.112, "beta": 110.91}, "sites": [["Na", "4e", 0.2226, 0.0258, 0.3898], ["Na", "4e", 0.2417, 0.0676, 0.9761], ["Na", "4e", 0.2628, 0.7144, 0.1823], ["B", "4e", 0.226, 0.1715, 0.6821], ["P", "4e", 0.002, 0.7241, 0.3644], ["P", "4e", 0.4475, 0.0605, 0.732]], "relaxed_in": "r²SCAN", "starting_structure": "a measured one from the Crystallography Open Database"}, "values": {"host_band_gap_eV": 3.27, "stable_charges": [1, -1], "transition_levels": [{"charges": "+1/-1", "above_valence_band_eV": 1.42, "below_conduction_band_eV": 1.85}]}, "ground_state": {"method": "r²SCAN", "program": "our DFT code", "energy_above_hull_meV_per_atom": 6, "magnetic_order": "none"}, "notes_on_the_results": {"notes": ["VASP then ran DD-RSH-CAM on three of the defect's structures and on the perfect cell, with the atoms held. Those are the states that were stable in r²SCAN or might become so, and the hybrid hasn't tested any other charge. The valence-band top is the perfect cell's highest level, moved by r²SCAN's step from its k-point to the true top, and the gap of 3.3 eV is DD-RSH-CAM's by our DFT code. DD-RSH-CAM's share of exact exchange falls from 100% at short range to 22% at long range, which is the inverse of the crystal's electronic permittivity, and is half way between at 0.4 Å.", "As the Fermi level rises through the gap, the defect's charge goes from +1 to −1. (+1/−1) lies 1.42 eV above the valence-band top and 1.85 eV below the conduction-band bottom. It takes more than one electron at once (negative U), and there the charge 0 lies 0.24 eV higher.", "Counting from the valence-band top, the study from r²SCAN's energies, in HSE06's gap of 2.6 eV, has (+1/−1) at 0.98 eV. That puts (+1/−1) 1.63 eV below HSE06's conduction-band bottom.", "At a charge of +1, it has 1 P at 1.44 Å, and one Na atom has moved 0.7 Å away from it. At a charge of −1, it has 1 B at 1.23 Å, and one B atom has moved 0.7 Å towards it.", "The remaining notes are on the crystal's structure and ground state.", "An estimate puts this formula's other structure higher. It rests on a stored DFT result in our DFT code's r²SCAN+rVV10, shifted by a fit to the scale of our DFT code's r²SCAN. Only the shift depends on a structure that a learned potential relaxed."]}, "run_times": {"this_property": ["Our DFT code, r²SCAN DFPT permittivity and Born charges with their ground state (24 atoms, 24 k-points, further k-points of its own for the field's response): 5 s on one H100 GPU.", "Our DFT code, RPA@r²SCAN dielectric matrix at one q-point with its ground state (24 atoms, 2 k-points, 2,284 empty bands, 100 eV screening cutoff): 3.9 min on 16 vCPUs (Intel Xeon).", "Our DFT code, DD-RSH-CAM single point (24 atoms, 20 k-points): 2.9 min on 32 vCPUs (Intel Xeon).", "Our DFT code, DD-RSH-CAM's screened stand-in single point with band energies (24 atoms, 20 k-points, bands at 4 k-points): 4.1 min on 32 vCPUs (Intel Xeon).", "Our DFT code, r²SCAN single point (24 atoms, 20 k-points): 23 s on 4 vCPUs (AMD EPYC 7R43).", "Our DFT code, HSE06 single point with band energies (24 atoms, 20 k-points, bands at 4 k-points): 3.0 min on 32 vCPUs (Intel Xeon).", "Our DFT code, r²SCAN single point with band energies (24 atoms, 40 k-points, bands at 4 k-points): 9 s on 16 vCPUs (AMD EPYC).", "Our DFT code, r²SCAN DFPT Γ-point phonons, permittivity and Born charges with their ground state (24 atoms, 24 k-points, further k-points of its own for the field's response): 60 s on 16 vCPUs (AMD EPYC).", "pydefect, finite-size charge corrections, 14 runs: 2 to 3 s each on 4 vCPUs (AMD EPYC), summing to 30 s.", "Its runs, timed or not, include those on the perfect crystal, and the semilocal search for the defect's structures."]}}